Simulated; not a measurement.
{"formula": "AgAuF6", "space_group": "P312", "property": "band gap", "method": {"name": "HSE06, without phonons or spin–orbit coupling, but for the values that name the coupling", "program": "dft", "known_error": "In our one test on a compound with trivalent Cu, Ag or Au, the mixed-valent AgO, HSE06's gap was a few tenths of an eV narrower than the measured one, though it often overstates other metals' gaps between d levels."}, "notes": ["HSE06's band edges were sought on its k-mesh, at points where the ground state's bands lie at or near their edges, and where its own levels pointed to a narrower gap. So a place that symmetry doesn't fix is usually taken from those bands, and is only rough.", "The change that spin–orbit coupling makes to the gap is from HSE06 made self-consistent with it.", "Coordinates of k are in the reciprocal axes of the conventional cell."], "structure": {"cell": {"a": 5.133, "c": 5.146}, "sites": [["Ag", "1a", 0, 0, 0], ["Au", "1d", "1/3", "2/3", 0.5], ["F", "6l", 0.0303, 0.3598, 0.2741]], "relaxed_in": "r²SCAN", "starting_structure": "a calculated one from the Alexandria database"}, "values": {"band_gap_eV": 1.48, "gap_type": "indirect", "valence_top_at": "near k = (0.33, 0.33, 0.17)", "conduction_bottom_at": "near k = (0.33, 0.33, 0.33)", "least_direct_gap_eV": 1.54, "least_direct_gap_at": "near k = (0.33, 0.33, 0.27)", "band_gap_with_spin_orbit_eV": 1.45, "least_direct_gap_with_spin_orbit_eV": 1.51}, "ground_state": {"method": "r²SCAN", "program": "dft", "energy_above_hull_meV_per_atom": 0, "band_gap_eV": 0.79, "band_gap_with_spin_orbit_eV": 0.76, "magnetic_order": "none"}, "notes_on_the_results": {"notes": ["At their nearest, the two edges' k-points lie 0.20 Å⁻¹ apart.", "In hindsight, the test on AgO probably shows no error of HSE06's."]}, "run_times": {"this_property": ["HSE06 single point with band energies, 2 runs (8 atoms): 19 s (4×4×4 k-mesh, bands at 3 k-points) and 30 s (162 k-points, bands at 8 k-points) on 16 vCPUs (AMD EPYC).", "HSE06+SOC single point with band energies (8 atoms, 4×4×4 k-mesh, bands at 3 k-points): 1.8 min on 16 vCPUs (AMD EPYC).", "Together these used 42 vCPU-minutes."]}}